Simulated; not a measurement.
{"formula": "Mn6OF11", "space_group": "C2", "property": "lattice thermal conductivity", "of": {"temperature_K": 300}, "method": {"name": "the phonons' Boltzmann equation with three-phonon, four-phonon and isotope scattering but none by spins, and wave-like tunnelling between branches, on forces from r²SCAN+U", "program": "The DFT code, phono3py 4.13 and FourPhonon 1.3, with our own scripts for the force constants", "known_error": "In our test of r²SCAN near 300 K on 7 crystals with such strongly damped phonons, it was typically a factor of 1.4 from the measured value, and mostly too low. None of those was a metal or a magnet, or held hydrogen."}, "notes": ["The crystal is taken as perfectly ordered, and any mixing of its elements on one kind of site, as in a solid solution, would usually lower the conductivity, and greatly if their masses differ widely.", "The conductivity is a mean over directions, for the perfect lattice as it is at 0 K, whether or not that survives to this temperature.", "The force constants were fitted to the forces in 142 randomly displaced supercells, without the long-range forces of Born charges, for which the crystal's gap in r²SCAN+U is too narrow.", "The forces are those of the ferrimagnetic state that was calculated, at 0 K. Heat that the spins carry is left out, and so is their scattering of phonons. That scattering would lower the lattice's part, above all where the spins are disordered. In our test at 300 K, MnF₂, MnO and MnTe, and NiO and Fe₂O₃ with a U, came out at 0.7 to 1.4 times their measured conductivities, but Cr₂O₃ at 3.4 times.", "The strongest bonds set the cubic forces' share, which says little of a loosely held atom.", "The carriers' medians are weighted by the heat that each mode carries, and that of the free path needn't be the product of the other two. These medians follow whichever modes still carry the heat, so more scattering can raise them.", "Branches are counted from the lowest at each wavevector.", "The phonons' mesh has 350 wavevectors, and a listed mode's share of the heat is that of all its equivalent wavevectors together. The modes nearest Γ also stand for the longer waves that the mesh misses, so their shares, and those of the lowest frequencies, depend on the mesh.", "Tunnelling between branches is in the conductivity, and is left out of the shares of the heat and of the medians.", "This cell is nearly made up of copies of a smaller one, whose branches it folds together, so tunnelling's share isn't settled. In our test, on structures that a learned potential relaxed and with its forces, practically pure MgO, Si and AlN in cells of 16 to 64 atoms got 11 to 25% less conductivity than in their own cells, and up to 22% of it counted as tunnelling, against under 1%.", "An element's sites are numbered in the order in which the structure lists them.", "The heat capacity and the diffusivity too are the vibrations' alone.", "Wavevectors q are in the reciprocal axes of the conventional cell.", "The remaining notes are on the crystal's structure and ground state.", "In our tests on five chlorides and bromides, the gap in r²SCAN with a U was up to 1.5 eV too narrow. We have tested no fluoride, whose gap may be several eV too narrow.", "r²SCAN+U can choose the wrong magnetic order, or give one to a crystal that really has none."], "caution": "Some of these results are doubtful; see the notes after them.", "structure": {"cell": {"a": 9.533, "b": 6.738, "c": 7.644, "beta": 110.8}, "sites": [["Mn", "2a", 0, 0, 0], ["Mn", "2b", 0, 0.0251, 0.5], ["Mn", "4c", 0.1572, 0.536, 0.1573], ["Mn", "4c", 0.1682, 0.5298, 0.6674], ["O", "2a", 0, 0.7265, 0], ["F", "2a", 0, 0.3025, 0], ["F", "4c", 0.064, 0.5276, 0.3694], ["F", "4c", 0.0958, 0.0207, 0.2896], ["F", "4c", 0.1675, 0.2225, 0.6632], ["F", "4c", 0.1758, 0.8369, 0.6694], ["F", "4c", 0.226, 0.0179, 0.0326]], "relaxed_in": "r²SCAN+U (U = 1.7 eV on Mn)", "starting_structure": "a calculated one from the Alexandria database"}, "values": {"conductivity_W_per_m_K": 3.3, "conductivity_by_axis_W_per_m_K": {"a": 3.4, "b": 3.4, "c": 2.9}, "principal_conductivities_W_per_m_K": [2.8, 3.4, 3.7], "isotopically_pure_conductivity_W_per_m_K": 3.3, "conductivity_in_100_nm_grains_W_per_m_K": 2.9, "conductivity_by_axis_within_one_100_nm_grain_W_per_m_K": {"a": 3.0, "b": 3.0, "c": 2.6}, "frequency_below_which_heat_is_carried_in_100_nm_grains_cm-1": {"50%": 72, "90%": 180}, "percent_of_heat_by_the_lowest_three_branches_in_100_nm_grains": 56, "lattice_thermal_diffusivity_mm2_per_s": 1.2, "isochoric_heat_capacity_MJ_per_m3_K": 2.85, "heat_carriers": {"median_free_path_nm": 11, "median_speed_km_per_s": 2.7, "median_lifetime_ps": 3.1, "percent_of_heat_capacity_that_carries_half_the_heat": 1.3}, "frequency_below_which_heat_is_carried_cm-1": {"50%": 65, "90%": 168}, "percent_of_heat_by_frequency_cm-1": {"0 to 25": 11, "25 to 50": 24, "50 to 75": 24, "75 to 100": 15, "100 to 125": 9, "125 to 150": 5, "150 to 175": 3, "175 to 200": 3, "200 to 225": 1, "over 225": 5}, "percent_of_heat_by_branch": {"1": 29, "2": 24, "3": 8, "4": 4, "5": 2, "6": 4, "7 to 54": 29}, "modes_that_carry_the_most_heat": [{"branch": 2, "at": "q = (1/5, 1/7, −1/5)", "equivalent_wavevectors": 4, "frequency_cm-1": 47, "speed_km_per_s": 5.5, "lifetime_ps": 5.9, "percent_of_heat": 2.4}, {"branch": 1, "at": "q = (1/5, 1/7, 0)", "equivalent_wavevectors": 4, "frequency_cm-1": 25, "speed_km_per_s": 3.0, "lifetime_ps": 18, "percent_of_heat": 2.1}, {"branch": 3, "at": "q = (0, 1/7, 0)", "equivalent_wavevectors": 2, "frequency_cm-1": 48, "speed_km_per_s": 6.5, "lifetime_ps": 7.1, "percent_of_heat": 2.0}, {"branch": 2, "at": "q = (0, 1/7, 0)", "equivalent_wavevectors": 2, "frequency_cm-1": 21, "speed_km_per_s": 2.9, "lifetime_ps": 32, "percent_of_heat": 1.9}, {"branch": 2, "at": "q = (1/5, 0, 0)", "equivalent_wavevectors": 2, "frequency_cm-1": 24, "speed_km_per_s": 3.2, "lifetime_ps": 24, "percent_of_heat": 1.7}, {"branch": 2, "at": "q = (1/5, 1/7, 0)", "equivalent_wavevectors": 4, "frequency_cm-1": 37, "speed_km_per_s": 3.5, "lifetime_ps": 11, "percent_of_heat": 1.7}, {"branch": 1, "at": "q = (0, 1/7, 1/5)", "equivalent_wavevectors": 4, "frequency_cm-1": 31, "speed_km_per_s": 2.7, "lifetime_ps": 16, "percent_of_heat": 1.6}, {"branch": 1, "at": "q = (1/5, 0, 0)", "equivalent_wavevectors": 2, "frequency_cm-1": 18, "speed_km_per_s": 3.0, "lifetime_ps": 24, "percent_of_heat": 1.5}], "heat_capacity_weighted_anharmonic_linewidth_percent_of_frequency": 4.6, "cubic_forces_at_classical_thermal_displacements_percent_of_harmonic": 24, "four_phonon_percent_of_heat_carrying_phonons_scattering": 13, "tunnelling_percent_of_conductivity": null}, "ground_state": {"method": "r²SCAN+U", "program": "dft", "energy_above_hull_meV_per_atom": 27, "magnetic_order": "ferrimagnetic"}, "notes_on_the_results": {"notes": ["The direction of the lowest principal value lies 16° from c.", "The conductivity would be 12% higher without four-phonon scattering, and unchanged in the relaxation-time approximation.", "Our own correction for the longest sound waves, which phono3py's mesh samples poorly, gives 9% of the conductivity.", "The grains' walls are taken to scatter every phonon. The conductivity in grains includes 0.86 W/(m K) of tunnelling, which was calculated again with the walls' scattering added to the modes' widths. The values by axis within one grain include tunnelling.", "Tunnelling isn't calculated again for the mean values without four-phonon scattering and with one isotope of each element, but is held at 0.86 W/(m K).", "By the fitted force constants, the lowest optical mode at Γ is 55 cm⁻¹, with 89% of its kinetic energy on F (26% on F2 and 24% on F4); and the lowest mode of the waves that double the cell, at q = (0, 0, 1/2), is 49 cm⁻¹, moving the atoms mostly along b, with 65% of its kinetic energy on Mn (30% on Mn3 and 25% on Mn4) and 29% on F. A mode can be low because its atoms are heavy, so these shares needn't show which atom is held most loosely.", "At 300 K its phonons are strongly damped. Heat then also shifts their frequencies, which is left out, and can change the value by a third or more.", "A separate calculation of its harmonic spectrum, by frozen waves, found no imaginary mode at its own wavevectors.", "The remaining notes are on the crystal's structure and ground state.", "Another structure of this formula, one from the Materials Project in space group P-1, lies 16 meV per atom below the crystal."]}, "run_times": {"this_property": ["Drawing of randomly displaced supercells: 4 s on 4 vCPUs (AMD EPYC).", "r²SCAN+U single point, 146 runs (spin-polarised): from 42 s (54 atoms, 3×3×3 k-mesh) to 6.5 min (90 atoms, 30 k-points) on 16 vCPUs, summing to 7.3 h.", "phono3py and FourPhonon, phonon Boltzmann transport with three-phonon scattering and randomly sampled four-phonon processes, after a fit of force constants to given forces (18 atoms, 350 three-phonon q-points): 8.9 min on 16 vCPUs (Intel Xeon).", "Together these used 120 vCPU-hours."]}}